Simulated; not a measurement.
{"formula": "Bi7Nb3O18", "space_group": "P1", "property": "point defect", "of": {"defect": "Nb on Bi's site", "site": ["Bi", "1a", 0.6207, 0.8027, 0.6151]}, "method": {"name": "r²SCAN supercell at one k-point, searched from several starting structures in PBEsol, relaxed in VASP, given its energies by single points in our DFT code, corrected for its size, and set against HSE06's band edges", "program": "VASP 6.6.1 for the supercells' structures, with our DFT code for their energies, our DFT code for the band edges and the permittivity, and pydefect 0.10.1 for the correction", "known_error": "This sort of defect wasn't checked systematically, but donors' levels deeper than 0.1 eV were 0.4 eV from measured ones on average, and anion vacancies' 0.6 eV; formation energies were 0.5 eV off for Schottky and Frenkel pairs, nearly all in halides, and a like calculation of neutral oxygen vacancies was 0.8 eV off. All those tests but the oxygen vacancies' had VASP's energies for the supercells, and not our DFT code's. The cells weren't relaxed again in our DFT code, which would usually change the energies only slightly."}, "notes": ["Charges from +2 to 0 were calculated, in a supercell of 112 atoms whose images lie 10.1 Å apart. There, at one mean-value k-point, away from Γ, VASP relaxed eleven defect structures with PBEsol, and then, with r²SCAN, the best at each charge that the defect held. A relaxation stops, often at its first step in the second functional, once it is predicted to gain under 4 meV more in the first or 8 meV in the second, and that gain is counted. One that runs out of steps may have up to 50 meV left. The size correction (after Kumagai and Oba) uses a static permittivity of 44 to 188 by axis. Of three sites it is on the one that is lowest at a charge of +2, by 0.09 and 1.12 eV in PBEsol. Its other charges were started only there, and on another site its levels may differ. Of the 14 sites that Bi has, only three were calculated.", "Where Nb has a partly filled d or f shell, its levels are less sure, since r²SCAN misplaces such a shell."], "caution": "Some of these results are doubtful; see the notes after them.", "structure": {"cell": {"a": 6.668, "b": 7.623, "c": 16.656, "alpha": 103.24, "beta": 94.14, "gamma": 89.88}, "sites": [["Bi", "1a", 0, 0, 0], ["Bi", "1a", 0.0015, 0.4763, 0.9748], ["Bi", "1a", 0.1232, 0.5371, 0.6171], ["Bi", "1a", 0.1406, 0.034, 0.585], ["Bi", "1a", 0.2925, 0.9032, 0.7952], ["Bi", "1a", 0.3558, 0.3866, 0.7932], ["Bi", "1a", 0.4653, 0.7543, 0.0148], ["Bi", "1a", 0.4717, 0.2506, 0.0156], ["Bi", "1a", 0.6207, 0.8027, 0.6151], ["Bi", "1a", 0.6341, 0.2884, 0.5858], ["Bi", "1a", 0.6558, 0.0942, 0.1995], ["Bi", "1a", 0.7116, 0.5876, 0.1878], ["Bi", "1a", 0.9094, 0.7052, 0.4107], ["Bi", "1a", 0.9807, 0.2176, 0.4032], ["Nb", "1a", 0.1827, 0.8373, 0.1869], ["Nb", "1a", 0.1871, 0.3336, 0.1899], ["Nb", "1a", 0.4289, 0.4612, 0.4153], ["Nb", "1a", 0.4283, 0.9552, 0.409], ["Nb", "1a", 0.828, 0.6408, 0.7931], ["Nb", "1a", 0.832, 0.1337, 0.7889], ["O", "1a", 0.1171, 0.5028, 0.4337], ["O", "1a", 0.1224, 0.9274, 0.4429], ["O", "1a", 0.1278, 0.5774, 0.7581], ["O", "1a", 0.1327, 0.1736, 0.7752], ["O", "1a", 0.1322, 0.5953, 0.1989], ["O", "1a", 0.1592, 0.312, 0.0578], ["O", "1a", 0.1628, 0.7367, 0.0595], ["O", "1a", 0.2405, 0.0745, 0.1568], ["O", "1a", 0.2865, 0.8257, 0.6622], ["O", "1a", 0.3016, 0.9282, 0.2965], ["O", "1a", 0.3054, 0.9779, 0.9635], ["O", "1a", 0.3088, 0.3613, 0.2959], ["O", "1a", 0.3125, 0.4678, 0.9316], ["O", "1a", 0.3326, 0.3179, 0.644], ["O", "1a", 0.3511, 0.217, 0.4355], ["O", "1a", 0.4593, 0.9723, 0.5348], ["O", "1a", 0.4656, 0.6941, 0.39], ["O", "1a", 0.4696, 0.562, 0.5333], ["O", "1a", 0.4891, 0.3628, 0.1545], ["O", "1a", 0.4911, 0.7858, 0.1557], ["O", "1a", 0.5519, 0.0939, 0.8005], ["O", "1a", 0.5569, 0.6995, 0.7945], ["O", "1a", 0.6403, 0.0342, 0.0708], ["O", "1a", 0.6926, 1.0045, 0.3986], ["O", "1a", 0.6964, 0.3936, 0.3994], ["O", "1a", 0.7347, 0.5231, 0.0625], ["O", "1a", 0.7759, 0.1363, 0.6702], ["O", "1a", 0.7879, 0.5348, 0.6638], ["O", "1a", 0.8018, 0.4079, 0.8187], ["O", "1a", 0.8816, 0.7772, 0.5374], ["O", "1a", 0.8963, 0.8797, 0.7609], ["O", "1a", 0.9068, 0.1592, 0.9102], ["O", "1a", 0.9094, 0.8968, 0.1963], ["O", "1a", 0.9101, 0.2941, 0.2004], ["O", "1a", 0.9254, 0.7499, 0.9043], ["O", "1a", 0.9693, 0.2602, 0.5312]], "relaxed_in": "r²SCAN", "starting_structure": "a guess, made by putting other elements into another crystal's structure, and relaxing or resizing it with learned potentials"}, "values": {"host_band_gap_eV": 3.25, "stable_charges": [2, 1], "further_charges_may_be_stable": true, "transition_levels": [{"charges": "+2/+1", "above_valence_band_eV": null, "below_conduction_band_eV": null}], "formation_energy_with_fermi_level_at_valence_band_top_eV": {"+2": -3.12, "+1": null}, "formation_energy_with_fermi_level_in_mid_gap_eV": 0.14, "growth_for_these_energies": {"favours_the_defect": "most", "chemical_potentials_from_elements_at_0_K_eV": {"Nb": -5.24, "Bi": 0.0}, "in_equilibrium_with": ["elemental Bi", "solid Bi₄Nb₂O₁₁ (structure by analogy)"]}, "opposite_growth": {"chemical_potentials_from_elements_at_0_K_eV": {"Nb": -7.87, "Bi": -1.58}, "in_equilibrium_with": ["O₂ gas at 1000 K and 1 bar", "solid Bi₃NbO₇ (structure by analogy)"], "adds_to_formation_energy_eV": 1.05}, "unpaired_electrons": {"+2": 0, "+1": 1}}, "ground_state": {"method": "r²SCAN", "program": "our DFT code", "energy_above_hull_meV_per_atom": 1, "magnetic_order": "none"}, "notes_on_the_results": {"notes": ["Aligned by the mean electrostatic potential, HSE06's valence-band top lies 0.46 eV below r²SCAN's, and its conduction-band bottom 0.32 eV above r²SCAN's, whose gap is 2.47 eV with the supercell's settings. These values leave out spin–orbit coupling, which hardly changes the ground state's gap. Unless it is said below, a deep level stays put while those edges move, so its depth changes by that edge's shift.", "The formation energies and levels are from single points in our DFT code with r²SCAN, at the same k-point, on the structures that VASP relaxed: the perfect cell's and the defect's at charges of +2 and 0, and also as the trapped electron distorts it. The elements' energies are our DFT code's too, as the chemical potentials are. The structures, the spins, the orbitals that decide which states count, the band masses and the relaxation that follows a capture are VASP's. So are r²SCAN's own gap and band edges above.", "It isn't known whether the defect can turn negative.", "At a charge of +2, it has 6 O at 1.91 to 2.26 Å, where Bi had 6 O at 2.21 to 2.68 Å, and 2 O atoms have moved 0.6 to 0.8 Å towards the defect's site. At a charge of +1 the defect has the localised electron. 30% of its orbital is on one Nb, with 51% in all on three more Nb, up to 5.4 Å away. The first Nb's 6 bonds to O, of 1.92 to 2.11 Å, change by between −0.01 and +0.03 Å.", "At a charge of 0 it or the atoms near it can rearrange, but the best such structure that was found misses being stable by 0.33 eV where it comes nearest: it has 5 O at 1.91 to 2.20 Å, where Bi had 6 O at 2.21 to 2.68 Å (of which 2 O are now 2.98 to 3.17 Å away), and lies 0.7 Å off the site.", "The following capture's numbers are only for information, and aren't settled, since the energy of one of its two charges isn't. At a charge of +1 the defect can capture a hole from the valence-band top, which frees 3.08 eV. The atoms then move, by 2.0 amu^½ Å in mass-weighted distance, and give 0.39 eV to phonons, so the emission peaks at 2.68 eV. Of that relaxation, 0.19 eV is the correction for the cell's size, mostly for the ions' polarisation beyond it. The motion and its forces are only those within the cell. By the forces that set off that motion, the phonons' mean energy is 73 meV, and so the Huang–Rhys factor is 5.4. That makes the band 0.40 eV wide at half its height in the cold, and 0.42 eV at 300 K. The two states' parabolas cross 4.6 eV up, which is the classical barrier to capture without light. Any error in HSE06's gap passes into these energies.", "At a charge of +1 the electron is loosely trapped. In our tests such ones came out up to 1.1 eV deeper than in HSE06, so that charge's energy and levels aren't settled. Whether a charge more negative than +1 is stable isn't known, since that turns on an energy that this method can't give.", "These numbers aren't settled, and are only for information. With the Fermi level at the valence-band top, the formation energy came out at −0.04 eV at a charge of +1 and 3.21 eV or less at 0. A bound isn't a run's energy, but that of the next charge with a weakly bound carrier added. A localised carrier's energy is from an orbital of the distorted cell without it, and moves with its band edge from r²SCAN to HSE06. Counted from the valence-band top, the runs put the level (+2/+1) at 3.08 eV.", "O₂ is taken as no richer than at 1000 K and 1 bar, and all else is at 0 K. With the Fermi level less than 1.56 eV above the valence-band top its energy is below zero, so it would form until it had pushed the Fermi level back.", "Places off the site weren't searched at a charge of +2, and so small an ion may lie lower at one. Only the nearest neighbours are listed, so longer bonds may be left out. In such a compound of Bi and Nb, HSE06's gap may be too wide as well as too narrow, and the levels' depths err with it. The edges' error also passes into the formation energies of charged states, and of those with a shallow or localised carrier.", "The remaining notes are on the crystal's structure and ground state.", "Without spin–orbit coupling, a wide gap in r²SCAN of an oxide of Bi is typically within about 10% of the measured edge of absorption."]}, "run_times": {"this_property": ["Our DFT code, r²SCAN single point (56 atoms, 12 k-points): 19 s on 16 vCPUs (AMD EPYC).", "Our DFT code, r²SCAN single point, 4 runs (112 atoms, 1 k-point): from 72 s (charged cell) to 2.4 min on 4 vCPUs (Intel Xeon), summing to 7.2 min.", "Our DFT code, HSE06 single point with band energies (56 atoms, 12 k-points, bands at 2 k-points): 11 min on 32 vCPUs (AMD EPYC).", "Our DFT code, r²SCAN single point with band energies (56 atoms, 32 k-points, bands at 4 k-points): 67 s on 16 vCPUs (Intel Xeon).", "Our DFT code, r²SCAN single point with band energies (56 atoms, 32 k-points, bands at 12 k-points): 8.0 min on 4 vCPUs (Intel Xeon).", "Our DFT code, r²SCAN DFPT Γ-point phonons, permittivity and Born charges with their ground state (56 atoms, 24 k-points, further k-points of its own for the field's response): 92 min on 16 vCPUs (AMD EPYC).", "pydefect, finite-size charge corrections, 16 runs: 2 to 12 s each on 4 vCPUs, summing to 69 s.", "Its runs, timed or not, include those on the perfect crystal, and any on an element, but not those behind its hull of competing phases."]}}